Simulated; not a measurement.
{"title": "HF splitting its H–F bond, from starts over YF₂ and O, on fluorinated bixbyite Y₂O₃(111), with 3.1 bridging F per nm²", "sort": "a cation's further halogenation", "process": "chemical etching, by neutral molecules or atoms in a vacuum, with no ions, light or solvent", "equation": "*YF₂ + HF(g) → *YF₂–F + H (on 1 O)", "notation": "A star marks an atom that is bound to the rest of the solid, a dot a dangling bond, and (g) one molecule or atom in the gas. A cation is written with every halogen that touches it, shared ones included, and without its other anions, so that isn't its valence.", "surface": "fluorinated bixbyite Y₂O₃(111), with 3.1 bridging F per nm².", "molecules": ["HF, hydrogen fluoride"], "series": [{"series": "A molecule parts over two of the surface's atoms (the proton's relay: none; the surface: fluorinated bixbyite Y₂O₃(111), with 3.1 bridging F per nm²; the site: 1; the cation's halogens: F₂; the atoms to which its halves are drawn: Y and O)", "what_changes": "the etchant", "here": "HF"}, {"series": "A molecule parts over two of the surface's atoms (the etchant: HF; the surface: fluorinated bixbyite Y₂O₃(111), with 3.1 bridging F per nm²; the site: 1; the cation's halogens: F₂; the atoms to which its halves are drawn: Y and O)", "what_changes": "the proton's relay", "here": "none"}, {"series": "A molecule parts over two of the surface's atoms (the etchant: HF; the proton's relay: none; the cation's halogens: F₂; the atoms to which its halves are drawn: a cation and O)", "what_changes": "the surface and its site", "here": "fluorinated bixbyite Y₂O₃(111), with 3.1 bridging F per nm²; site 1, Y and O"}], "method": {"slab": "The slab was cut from the bulk crystal, with 3 trilayers, of which the lowest is held. Some of the top layer's O were each exchanged for two F, at places that were sought with the learned potential PET-MAD and ranked in r²SCAN+rVV10. Its back has the same ending, which is held too. For this record DFT relaxed all but the 43 held atoms of the slab's 126 (Y₄₈O₆₆F₁₂), in a periodic cell of 14.97 by 14.97 Å at 120° (1.94 nm²) that is 25 Å high. The cell's sides and the held atoms' places were set beforehand, with our DFT code, another plane-wave PAW code.", "dft": "Plane-wave PAW DFT in VASP 6.6.1, with a cutoff of 500 eV, the Γ point alone, Gaussian smearing of 0.01 eV and a dipole correction. Each gas is one molecule in a box, at the same cutoff. The PAW datasets are VASP's F_GW_new, H_GW, O_GW_new and Y_sv, whose projectors are applied in real space on slabs. Structures were converged on r²SCAN+rVV10's own forces, to 0.03 eV/Å unless a doubt says otherwise, by our optimiser, in which a learned potential only chooses the next point. Each energy is then a single point from a fresh start, with its total moment held at a whole number. Where a closed shell on a slab had orbitals that polarise easily, or a narrow gap, a start with opposed moments was tried too, and a triplet if that won, if the gap was narrow or, in r²SCAN+rVV10, if one atom had filled and empty levels close together. A molecule with a small gap was tried at other total moments. Other methods began from r²SCAN+rVV10's moments, and on a slab kept an open shell's total. The lowest state is given, and that search can miss a lower one. The values in HSE06-D3(BJ), rev-vdW-DF2 and RPBE are such single points on r²SCAN+rVV10's structures, and not those methods' own minima or saddles. RPBE has no dispersion term, so can put a state that dispersion binds, as it does a large adsorbed molecule, far too high. Short launches in RPBE start each run, seed its spins, and print the charges of r²SCAN+rVV10's orbitals, which they then hold still. Their energies and forces, of which VASP can warn, aren't used. HSE06's exact exchange is on VASP's coarser grid (PRECFOCK = Fast), which by an estimate puts about 1% of such cases off by 0.02 to 0.05 eV, or over 10% of a small value.", "search": "Paths were searched with the potential PET-MAD (PET-MAD-S 1.6, learned from r²SCAN without spin), with D3(BJ) added. From 4 choices of reacting atoms it relaxed 100 poses with the bonds half made, tried to climb from 9 of them to saddles, and drove the bonds from 10 other starts, and found 12 paths, repeats included. One of the lowest paths was then tried in DFT. A lower path, or another reaction altogether, may exist. Any barrier between the gas and the path's start wasn't searched for in DFT. Beside those counts, a second search from 24 new starts, with another learned potential, offered DFT no further path.", "zero_point_terms": "They are harmonic, from the vibrations of 11 atoms at and around the reacting bonds, with all the others held. DFT's are from central differences of 0.03 Å, which soften the turning of an X–H, so that a free H₂'s or HF's reads up to about 200i cm⁻¹. "}, "known_errors": ["This sort of step hasn't been checked against measurements. Where 17 saddles from the same search were set against experiments, mostly for small molecules on silicon and metals, r²SCAN+rVV10's energy from the gas was off by 0.38 eV on average (70% of their mean size), and too low in 16. These checks, and any counts of repeated searches, are from calculations in our DFT code, another code. The quickest 26 of 28 steps that were searched afresh in both codes had the same sort of outcome, though in one a search found only a part of the path. Their r²SCAN+rVV10 barriers and other energies differed by a mean 0.018 eV (under 2%), and by at most 0.05 eV but for two reaction energies (0.13 and 0.28 eV), whose searches probably found different products. The other 2 weren't compared.", "In a random 44 steps with a whole barrier, a harder search from another seed moved that by a mean 0.04 eV (3%), and lowered no highest saddle by over 0.05 eV, but in two it found only a barrier 0.3 or 0.5 eV (5 or 48%) higher. Of eight with a partial or stray path, it lowered one by 1.05 eV (75% of those barriers' mean). Of 11 with no barrier, it gave a saddle in one. ", "Energies are electronic ones, extrapolated to no smearing, with no zero-point, thermal or entropy terms and no spin–orbit coupling. They hold for this slab and coverage, and the slab's size wasn't varied for this case."], "reacting_bonds": {"mechanism_searched": "The molecule's F goes to Y. Its H is drawn towards O, but may end elsewhere.", "site_and_mechanism": "over two bonded atoms", "bonds_to_form": ["Y111–F127"], "bonds_to_break": ["F127–H128"], "pairs_that_the_search_drew_together": ["O118–H128"], "bonds_free_to_break_or_stay": ["Y111–O118"]}, "outcome": "No barrier was found along this path. DFT followed it downhill to the reacted state. It starts 0.29 eV below the reactants apart, with the gas's nearest atom 2.4 Å from one of the surface's. The gas can also stay whole, as the adsorbed complex, and the barrier from that is unknown.", "values": [{"quantity": "barrier from the path's start to its end", "definition": "No saddle was found, in r²SCAN+rVV10. The other methods didn't test that.", "eV": {"r²SCAN+rVV10": 0.0}}, {"quantity": "adsorption energy"}, {"quantity": "reaction energy", "definition": "The energy of the path's end less that of the reactants apart. It's negative where the step releases energy. The product is the minimum in which this path ends, and may not be the lowest.", "eV": {"r²SCAN+rVV10": -1.66, "HSE06-D3(BJ)": -1.59, "rev-vdW-DF2": -1.48, "RPBE": -1.13}, "agreement": "The slab's 3 methods with dispersion agree on the sign, and span 0.18 eV, or 11% of r²SCAN+rVV10's value. RPBE, without dispersion, has the same sign as r²SCAN+rVV10.", "zero_point_term_to_add_eV": {"r²SCAN+rVV10": 0.1}}, {"quantity": "reaction energy to the lowest product found", "definition": "The energy of the same bond's splitting, to the lowest product found, which another step's search on this surface had reached, and DFT relaxed again here. No path to that product was calculated. This case's series take this value. Its route or site: over two bonded atoms. In it Y111 is bonded to O88, O92, F126, F121, O118, F127 and O84; O118 is bonded to H128, Y100, Y111 and Y107; F127 is bonded to Y107, Y111 and Y105; H128 is bonded to O118.", "eV": {"r²SCAN+rVV10": -1.77, "HSE06-D3(BJ)": -1.59, "rev-vdW-DF2": -1.55, "RPBE": -1.11}, "agreement": "The slab's 3 methods with dispersion agree on the sign, and span 0.22 eV, or 12% of r²SCAN+rVV10's value. RPBE, without dispersion, has the same sign as r²SCAN+rVV10."}], "states": {"about": "All of these are r²SCAN+rVV10's, unless a key names another method. An atom's number is its place in the cell, and a bonded neighbour is any atom within about 1.3 times the sum of the covalent radii, which at a saddle can be a mere contact. Energies count from the surface before the step, with any arriving gas far away. Stiff vibrations are the harmonic ones above 1300 cm⁻¹, of the atoms around the reacting bonds alone. A slab's gap and edges are those of the whole thin slab at its k-points, surface states and underside included, so they aren't the material's own. Where a molecule has no bound empty level, its LUMO is a state of its box. The dipole is the whole cell's, and is positive where its positive end is on top. Bader's charges are from VASP's smooth valence density, in basins that critic2 found, and in tests lay up to 0.23 e from those of our DFT code (about 6% of Si's, and 10% of H's). ", "in_order": [{"state": "the surface before the step", "is": "a minimum", "lengths_Å": {"Y111–O118": 2.22}, "bonded_neighbours_Å": {"Y111": "O88 2.14, O118 2.22, O92 2.24, O84 2.36, F126 2.34, F121 2.43", "O118": "Y107 2.20, Y100 2.21, Y111 2.22"}, "bader_charges_e": {"Y111": 2.25, "O118": -1.45}, "gap_eV": {"r²SCAN+rVV10": 4.25, "HSE06-D3(BJ)": 5.15}, "band_edges_from_the_vacuum_eV": {"r²SCAN+rVV10": {"highest_filled": -6.08, "lowest_empty": -1.84}, "HSE06-D3(BJ)": {"highest_filled": -6.79, "lowest_empty": -1.63}}, "dipole_e_Å": 0.04}, {"state": "the arriving gas", "is": "a molecule of HF", "lengths_Å": {"F127–H128": 0.92}, "stiff_vibrations_per_cm": [4055], "bonded_neighbours_Å": {"F127": "H128 0.92", "H128": "F127 0.92"}, "bader_charges_e": {"F127": -0.77, "H128": 0.77}, "homo_lumo_gap_eV": {"r²SCAN+rVV10": 9.72, "HSE06-D3(BJ)": 10.73}}, {"state": "the adsorbed complex", "is": "a minimum off the path, the lowest that was found with the gas whole, which may lie at another site", "energy_eV": -0.92, "lengths_Å": {"F127–H128": 1.08, "F127–Y111": 2.28, "H128–F126": 1.2}, "stiff_vibrations_per_cm": [1804], "bonded_neighbours_Å": {"Y111": "O88 2.17, O118 2.20, O92 2.26, O84 2.27, F127 2.28, F121 2.40", "F126": "H128 1.20, Y105 2.50, Y97 2.57", "F127": "H128 1.08, Y111 2.28", "H128": "F127 1.08, F126 1.20"}, "bader_charges_e": {"Y111": 2.23, "F126": -0.82, "F127": -0.8, "H128": 0.74, "sum over the atoms from the gas": -0.05}, "gap_eV": {"r²SCAN+rVV10": 4.27, "HSE06-D3(BJ)": 5.18}, "dipole_e_Å": -0.12, "other_bonds_since_the_reactants": "F126–H128 formed, and Y111–F126 parted"}, {"state": "the path's start", "is": "no minimum, but the point from which DFT's free relaxation began, as the potential's search placed it", "energy_eV": -0.29, "lengths_Å": {"Y111–F127": 3.99, "F127–H128": 0.93, "O118–H128": 2.38, "Y111–O118": 2.24}}, {"state": "the path's end", "is": "a minimum", "energy_eV": -1.66, "lengths_Å": {"Y111–F127": 2.1, "F127–H128": 1.74, "O118–H128": 0.98, "Y111–O118": 2.52}, "stiff_vibrations_per_cm": [3424], "bonded_neighbours_Å": {"Y111": "F127 2.10, F126 2.40, F121 2.43, O88 2.19, O92 2.22, O84 2.43, O118 2.52", "O118": "H128 0.98, Y107 2.28, Y100 2.30, Y111 2.52", "F127": "Y111 2.10", "H128": "O118 0.98"}, "bader_charges_e": {"Y111": 2.27, "O118": -1.46, "F127": -0.8, "H128": 0.69, "sum over the atoms from the gas": -0.11}, "gap_eV": {"r²SCAN+rVV10": 4.26, "HSE06-D3(BJ)": 5.17}, "dipole_e_Å": -0.33}]}, "structures": {"about": "Positions in Å of the reacting groups and the atoms that hold them, with the vacuum along +z. The minima and saddles are r²SCAN+rVV10's. The slab is periodic in its plane, so two bonded atoms may be printed a cell apart.", "the path's start": "O84 1.66 1.12 12.36; O88 3.44 4.24 12.59; O92 0.27 4.12 12.52; Y100 3.61 -0.04 13.23; Y107 5.44 3.32 13.57; Y111 1.93 3.10 13.60; O118 3.77 1.98 14.23; F121 -0.08 2.03 14.41; F126 1.84 5.25 14.54; F127 3.09 2.50 17.37; H128 3.46 2.15 16.59", "the path's end": "O84 1.70 1.10 12.40; O88 3.47 4.21 12.67; O92 0.25 4.12 12.53; Y100 3.60 -0.16 13.16; Y107 5.52 3.40 13.54; Y111 1.86 3.14 13.70; O118 3.97 1.86 14.21; F121 -0.18 2.01 14.35; F126 1.72 5.42 14.44; F127 2.22 2.84 15.74; H128 3.60 1.98 15.11"}, "run_times": ["search for the step's paths with the learned potential PET-MAD and D3(BJ) (128 atoms): 3,231 s on 16 vCPUs (AMD EPYC).", "starts for a second search with the learned potential PET-MAD and D3(BJ) (128 atoms): 545 s on 8 vCPUs (AMD EPYC).", "searches for saddles and their ends with a learned potential, and not DFT (128 atoms): 116 s on one shared H100.", "r²SCAN+rVV10 relaxation in VASP, with the learned potential PET-MAD choosing the steps, 6 runs (126 to 128 atoms): 456 to 2,733 s each on 32 vCPUs (AMD EPYC, Intel Xeon).", "r²SCAN+rVV10 single point in VASP, after a rough start in RPBE, 8 runs (126 to 128 atoms): 476 to 1,621 s each on 32 vCPUs (AMD EPYC, Intel Xeon).", "r²SCAN+rVV10 relaxation of a molecule in VASP, with the learned potential PET-MAD choosing the steps (2 atoms): 112 s on 8 vCPUs (AMD EPYC).", "r²SCAN+rVV10 single point of a molecule in VASP, after a rough start in RPBE (2 atoms): 94 s on 8 vCPUs (AMD EPYC).", "r²SCAN+rVV10 search for saddles and their ends in VASP, with the learned potential PET-MAD choosing the steps (128 atoms): 7,923 s on 32 vCPUs (AMD EPYC).", "search for the lowest product with the learned potential PET-MAD and D3(BJ) (128 atoms): 347 s on 16 vCPUs (Intel Xeon).", "rev-vdW-DF2 single point in VASP, after a rough start in RPBE, 4 runs (126 to 128 atoms): 567 to 987 s each on 16 vCPUs (AMD EPYC).", "RPBE single point in VASP, after a rough start in RPBE, 4 runs (126 to 128 atoms): 432 to 565 s each on 16 vCPUs (AMD EPYC).", "HSE06-D3(BJ) single point in VASP, after a rough start in RPBE, 4 runs (126 to 128 atoms): 1,442 to 2,019 s each on 32 vCPUs (AMD EPYC).", "rev-vdW-DF2 single point of a molecule in VASP, after a rough start in RPBE (2 atoms): 34 s on 8 vCPUs (AMD EPYC).", "RPBE single point of a molecule in VASP, after a rough start in RPBE (2 atoms): 20 s on 8 vCPUs (AMD EPYC).", "HSE06-D3(BJ) single point of a molecule in VASP, after a rough start in RPBE (2 atoms): 30 s on 8 vCPUs (AMD EPYC).", "r²SCAN+rVV10 force constants by finite differences in VASP, 3 runs (126 to 128 atoms): 8,524 to 15,649 s each on 32 vCPUs (AMD EPYC, Intel Xeon).", "r²SCAN+rVV10 force constants by finite differences in VASP (2 atoms): 263 s on 8 vCPUs (AMD EPYC)."]}